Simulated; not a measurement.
{"formula": "Sr3Zn3Ge2", "space_group": "Cmcm", "property": "optical response and colour of a metal", "method": {"name": "r²SCAN", "program": "dft", "known_error": "In our tests on 21 metals, its reflectance near 633 nm missed the measured one by 4 percentage points in the median, but by 19 to 28 in copper, TiN and AuAl₂, and in an earlier test by 38 in VN."}, "notes": ["The spectrum is that of independent particles, without local fields or spin–orbit coupling. The free electrons' damping isn't calculated, but taken as 0.1 eV. The transitions between bands are smeared by 0.1 eV, and their lifetimes, which would smooth peaks and dips, are left out.", "A reflectance is a flat surface's at normal incidence, and the colour is that of its mirror reflection in daylight. They and ε are means over polarisations. The film is free-standing and has that mean ε, and the sunlight is AM1.5G. The sphere is far smaller than the wavelength, and a value for a range is a mean over photon energy.", "The lowest plasmon is taken as the first energy at which ε₁ rises through zero with an ε₂ under 2, or under 5 if that zero is sharp. The strongest peak of energy loss can lie far higher. Over 8 eV ε₁ often grazes zero, so the plasmon can be many eV wide, and another zero could have counted. Its energy hasn't been tested against measurement."], "values": {"unscreened_plasma_energy_of_free_electrons_eV": 2.13, "least_unscreened_plasma_energy_over_polarisations_eV": 1.63, "polarisation_of_plasmon_and_onset": "along a", "lowest_plasmon_eV": 11.53, "interband_onset_eV": null, "reflectance_percent": {"450 nm": 47, "550 nm": 50, "633 nm": 47, "650 nm": 47}, "permittivity_at_633_nm": {"ε1": 4.3, "ε2": 17}, "interband_ε2": {"0.5 eV": 24, "0.75 eV": 23, "1 eV": 17, "1.25 eV": 20, "1.5 eV": 16, "2 eV": 17, "3 eV": 9.6, "5 eV": 5.1}, "colour_CIELAB": {"L*": 75, "a*": -2, "b*": 3, "C*": 3}, "sunlight_absorbed_by_an_opaque_piece_percent": 52, "daylight_through_a_10_nm_film_percent": 29, "width_of_hyperbolic_range_eV": 0.0, "absorption_of_a_small_sphere_in_water_um2_per_um3": {"400 to 700 nm": 19, "700 to 1350 nm": 6.1}, "mean_interband_ε2_from_800_to_2500_nm": 20}, "structure": {"cell": {"a": 4.315, "b": 11.81, "c": 16.49}, "sites": [["Sr", "4c", 0, 0.0625, 0.25], ["Sr", "8f", 0, 0.3526, 0.0908], ["Zn", "4c", 0, 0.7741, 0.25], ["Zn", "8f", 0, 0.0728, 0.0567], ["Ge", "8f", 0, 0.3558, 0.6141]], "relaxed_in": "r²SCAN", "starting_structure": "a calculated one from the Alexandria database"}, "ground_state": {"method": "r²SCAN", "program": "dft", "energy_above_hull_meV_per_atom": 65, "magnetic_order": "none"}, "notes_on_the_results": {"notes": ["The free electrons' plasma energy is 2.13 eV (2.8 along a, 1.7 along b and 1.6 along c). The plasmon is given for light polarised along a, where the crystal conducts best. That polarisation's ε₁ first rises through zero at 0.67 eV, but with an ε₂ of 21 that is too damped to count as a plasmon. The lowest zero that is sharp, or has little loss, is the plasmon at 11.53 eV.", "For light polarised along a, the ε₂ of the transitions between bands is already over 1 at 0.3 eV, the lowest energy that is looked at, so no onset is given. A clear window, in which it stays under 1 just above the plasmon, is looked for only where the plasmon lies under 5 eV.", "At 633 nm, depending on the polarisation, it reflects 51% along a, 47% along b and 42% along c, a contrast of 9 points.", "The absorption of a small sphere of it in water has no strong, clear peak between 0.5 and 5 eV, but rises to 91 μm² per μm³ by 5 eV. The sphere's plasmon needs ε₁ near −3.5 and a small ε₂.", "From 3.58 eV to 5.34 eV, ε₁ is negative for one polarisation and positive for another, and that is the widest of several such stretches. But to count as hyperbolic it has to be larger in size than ε₂ in both, and no such range is 0.05 eV wide. Within that stretch it comes nearest at 4.48 eV, where ε is −2.9 + 5.9i along a, 1.9 + 5.8i along b and −2.3 + 6.1i along c."]}, "run_times": {"this_property": ["r²SCAN single point with independent-particle optics (16 atoms, 160 k-points, 40-point k-mesh for the optics, 241 bands, k·p interpolation between the k-points): 38 s on 16 vCPUs (AMD EPYC)."]}}